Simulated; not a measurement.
{"formula": "Sr3Si2As4", "space_group": "C2/c", "property": "point defect", "of": {"defect": "C on As's site", "site": ["As", "8f", 0.2467, 0.1968, 0.2816]}, "method": {"name": "HSE06 supercell at one k-point, with the atoms held where r²SCAN+rVV10 left them after a search in PBEsol, and corrected for its size", "program": "VASP 6.6.1, with our DFT code for the band gap and the permittivities, and pydefect 0.10.1 for the correction", "known_error": "Only two deep acceptors' levels were checked, which were 0.06 and 0.13 eV deeper than measured; it binds localised holes less deeply than our study in r²SCAN, by up to 2 eV in the widest gaps."}, "notes": ["Only the nearest neighbours are listed, so longer bonds may be left out.", "The remaining notes are on the crystal's structure and ground state.", "The gap in r²SCAN+rVV10 is typically 20 to 30% too narrow, by our tests."], "caution": "Some of these results are doubtful; see the notes after them.", "values": {"host_band_gap_eV": 1.49, "stable_charges": [0, -1], "further_charges_may_be_stable": true, "transition_levels": [{"charges": "0/-1", "above_valence_band_eV": 0.42, "below_conduction_band_eV": 1.07}]}, "structure": {"cell": {"a": 9.197, "b": 16.824, "c": 7.373, "beta": 122.49}, "sites": [["Sr", "4e", 0, 0.0582, 0.25], ["Sr", "4e", 0, 0.5655, 0.25], ["Sr", "4e", 0, 0.8136, 0.25], ["Si", "8f", 0.1514, 0.3209, 0.3441], ["As", "8f", 0.245, 0.4334, 0.2523], ["As", "8f", 0.2467, 0.1968, 0.2816]], "relaxed_in": "r²SCAN+rVV10", "starting_structure": "a measured one from the Crystallography Open Database"}, "ground_state": {"method": "r²SCAN+rVV10", "program": "our DFT code", "energy_above_hull_meV_per_atom": 0, "magnetic_order": "none"}, "notes_on_the_results": {"notes": ["Charges from +1 to −1 were calculated, in a supercell of 54 atoms whose images lie 10.5 Å apart. There, at one mean-value k-point, away from Γ, VASP relaxed nine defect structures with PBEsol, and then, with r²SCAN+rVV10, the best at each charge that the defect held. A relaxation stops, often at its first step in the second functional, once it is predicted to gain under 4 meV more in the first or 8 meV in the second, and that gain is counted. One that runs out of steps may have up to 50 meV left. The size correction (after Kumagai and Oba) uses a static permittivity of 13.2 to 15.1 by axis. Of two sites it is on the one that is lowest at a charge of −1, by 0.59 eV in PBEsol. Its other charges were started only there, and on another site its levels may differ.", "VASP then ran HSE06 on four of the defect's structures and on the perfect cell, with the atoms held. Those are the states that were stable in r²SCAN or might become so, and the hybrid hasn't tested any other charge. The valence-band top is the perfect cell's highest level, moved by r²SCAN's step from its k-point to the true top, and the gap of 1.5 eV is HSE06's by our DFT code.", "As the Fermi level rises through the gap, the defect's charge goes from 0 to −1. (0/−1) lies 0.42 eV above the valence-band top and 1.07 eV below the conduction-band bottom. No positive state was found to be stable in the gap (but no starting structure put a second hole into the first one's distortion).", "Counting from the valence-band top, the study from r²SCAN+rVV10's energies, in the same gap, has (0/−1) at 0.43 eV. That study's energy at a charge of 0 isn't plain r²SCAN's, whose self-interaction tends to spread a carrier. The trapped hole's energy is taken from its orbital, as calculated in the same structure without that carrier.", "At a charge of −1, it has 2 Si at 1.88 Å, where As had 2 Si at 2.41 Å, and lies 0.3 Å off the site. At a charge of 0, with one unpaired electron and 43% of the atoms' spin on one C, it has 2 Si at 1.88 Å, where As had 2 Si at 2.41 Å, and lies 0.4 Å off the site.", "With self-interaction taken out, the study in r²SCAN traps a hole 0.43 eV from the valence-band top, at a charge of 0. Methods can differ by half an eV or more on such a carrier, even on one structure."]}, "run_times": {"this_property": ["Our DFT code, r²SCAN single point (18 atoms, 3×3×3 k-mesh): 10 s on 4 vCPUs (AMD EPYC).", "Our DFT code, r²SCAN single point (18 atoms, 90 k-points): 10 s on 16 vCPUs (AMD EPYC).", "Our DFT code, r²SCAN single point with band energies (18 atoms, 3×3×3 k-mesh, bands at 66 k-points): 15 s on 16 vCPUs (AMD EPYC).", "Our DFT code, r²SCAN single point with band energies, 2 runs (18 atoms): 11 s (3×3×3 k-mesh, bands at 5 k-points) and 20 s (40 k-points, bands at 4 k-points) on 4 vCPUs (AMD EPYC).", "Our DFT code, HSE06 single point with band energies (18 atoms, 36 k-points, bands at 5 k-points): 3.0 min on 32 vCPUs (AMD EPYC).", "Our DFT code, r²SCAN DFPT Γ-point phonons, permittivity and Born charges with their ground state (18 atoms, 48 k-points, further k-points of its own for the field's response): 3.0 min on 16 vCPUs (AMD EPYC).", "pydefect, finite-size charge corrections, 23 runs: 2 to 7 s each on 4 vCPUs (AMD EPYC), summing to 90 s.", "Its runs, timed or not, include those on the perfect crystal, and the semilocal search for the defect's structures."]}}